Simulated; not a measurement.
{"formula": "CaPt2Si4", "space_group": "Pnma", "property": "orbital make-up of the electronic states", "method": {"name": "r²SCAN, with Löwdin's projections of the states", "program": "our DFT code", "known_error": "In our tests on 61 crystals, our DFT code and VASP agreed within 0.05 eV on a centre and 1 point on a share nine times in ten, but another choice of orbitals often changes a share by 10 to 60% of itself, and typically moves a centre by 0.1 eV, or by 0.3 for an early metal's d and 0.7 for a metal's p."}, "notes": ["Our DFT code projects the states on free atoms' orbitals, made orthogonal by Löwdin's method, and our own script averages over energy, so counts and shares are approximate.", "A shell's centre is the mean energy of the middle 80% of its filled states, over all its element's atoms, and its marks are the means around their 10% and 90% points. Its count includes its share of the bonds, so a formally empty shell has one too.", "Energies are from the Fermi level, and states are counted down to −12 eV, or −17 for Si 3p. A shell may have gaps between its marks, so its centre is a mean and needn't be a level. Weight in a distant band can pull a mark far out, and the centre too.", "Densities of states are of both spins, and are converged to about 5%, except beside narrow peaks and in dips. Those at the Fermi level are averaged over about 0.1 eV, so beside a steep edge they take in its tail.", "The rest of the states lies in shells that aren't named, such as most elements' outer s, or in no orbital, as between the atoms. Most metals' empty p shells aren't projected on, so their neighbours' counts and shares take in part of that weight.", "The empty d shell of Ca is projected on for the shares, and not for the counts.", "The d shell of Ca is wide enough to take in part of the neighbours' states, so its weight at the Fermi level can be too high.", "These states are calculated without spin–orbit coupling, which would split Pt 5d."], "structure": {"cell": {"a": 16.303, "b": 4.263, "c": 6.487}, "sites": [["Ca", "4c", 0.1428, 0.25, 0.0125], ["Pt", "4c", 0.2119, 0.25, 0.5375], ["Pt", "4c", 0.471, 0.25, 0.7481], ["Si", "4c", 0.0627, 0.25, 0.454], ["Si", "4c", 0.3111, 0.25, 0.2313], ["Si", "4c", 0.3197, 0.25, 0.8315], ["Si", "4c", 0.4627, 0.25, 0.361]], "relaxed_in": "r²SCAN", "starting_structure": "a calculated one from the Alexandria database"}, "values": {"filled_shells": {"Pt 5d": {"electrons_per_atom": 8.9, "centre_eV": -5.25, "lower_mark_eV": -7.5, "upper_mark_eV": -3.0}, "Si 3p": {"electrons_per_atom": 2.9, "centre_eV": -4.69, "lower_mark_eV": -9.1, "upper_mark_eV": -1.3}}, "states_at_the_fermi_level_per_eV_per_atom": 0.095, "mean_states_per_eV_per_atom_in_ranges_from_the_fermi_level": {"−1.5 to 0 eV": 0.24, "−0.3 to 0 eV": 0.13, "0 to 0.3 eV": 0.14, "0 to 1.5 eV": 0.32}, "shares_at_the_fermi_level_percent": {"Si 3p": 45, "Pt 5d": 15, "Ca 3d": 9, "the rest": 31}, "states_at_the_fermi_level_per_eV_per_atom_of_its_element": {"Ca 3d": 0.059, "Pt 5d": 0.05, "Si 3p": 0.075}}, "ground_state": {"method": "r²SCAN", "program": "our DFT code", "energy_above_hull_meV_per_atom": 106, "magnetic_order": "none"}, "notes_on_the_results": {"notes": ["Within 1.5 eV of the Fermi level the density of states, per eV and atom and averaged over about 0.1 eV, is highest (0.47) at the upper end of that range. Within 1.5 eV of the Fermi level it is lowest (0.091) at −0.10 eV."]}, "run_times": {"this_property": ["Our DFT code, r²SCAN single point with density of states, 2 runs (28 atoms, 144 k-points, 640-point k-mesh for the density of states): 59 s to 2.8 min each on 16 vCPUs.", "Of these, the runs added for the analysis of the shells (methods run: r²SCAN) used 16 vCPU-minutes.", "Of these, the runs added for the analysis of the Fermi level (methods run: r²SCAN) used 45 vCPU-minutes.", "A calculation may also rest on runs that weren't added for it."]}}